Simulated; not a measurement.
{"formula": "CrO2", "space_group": "P4_2/mnm", "property": "sound speeds, the Debye temperature, and rough estimates of the thermal conductivity", "method": {"name": "Christoffel's equation for sound, starting from the crystal as relaxed in PBE+U (U = 2.8 eV on Cr)", "program": "dft", "run_in": "PBE+U", "by_quantity": ["Debye temperature, longitudinal speed of sound, transverse speed of sound: PBE+U, from the elastic constants"], "in_general": "The elastic constants, from strained cells in the ground state's own method, give the speeds and the Debye temperature. Cahill's model gives the conductivity of a glass, and Slack's formula a rough one for the crystal, with no scattering calculated and the anharmonicity guessed from Poisson's ratio. In our test on 51 measured crystals, with r²SCAN's elastic constants, Slack's was typically off by a factor of 2.6, either way. The ground state's own program gives the stresses. Our own scripts fit the elastic constants to them, and apply the published formulas."}, "values": {"longitudinal_sound_speed_of_a_polycrystal_in_km/s": 8.54, "shear_sound_speed_of_a_polycrystal_in_km/s": 4.7, "Debye_mean_of_the_sound_speeds_in_km/s": 5.14, "highest_sound_speed_in_any_direction_in_km/s": 9.49, "lowest_sound_speed_in_any_direction_in_km/s": 2.84, "acoustic_impedance_of_a_polycrystal_in_MRayl": 40.4, "Debye_temperature_from_the_elastic_constants_in_K": 714, "least_lattice_thermal_conductivity_at_300_K_by_Cahill's_model_in_W/(m_K)": 1.54, "lattice_thermal_conductivity_at_300_K_by_Slack's_formula_in_W/(m_K)": null}, "structure": {"cell": {"a": 4.462, "c": 2.96}, "sites": [["Cr", "2a", 0, 0, 0], ["O", "4f", 0.303, 0.303, 0]], "relaxed_in": "PBE+U (U = 2.8 eV on Cr)", "starting_structure": "a measured one from the Crystallography Open Database"}, "notes_on_the_results": {"notes": ["Sound, from the elastic constants by the DFT code's PBE+U: in a polycrystal 8.54 km/s lengthwise and 4.70 in shear, from a bulk modulus of 206 GPa, a shear modulus of 104 GPa and a density of 4.73 g/cm³. Its acoustic impedance is 40.4 MRayl.", "The three waves' speeds in km/s are 7.43, 6.51 and 5.02 along a; 9.49, 5.02 and 5.02 along c. Over all directions they range from 2.84 to 9.49.", "Debye temperature: 714 K, from a mean speed of 5.14 km/s, which is over the single crystal's directions and weights the slowest waves most.", "Cahill's model gives 1.54 W/(m K) at 300 K for the conductivity that its lattice would have as a glass, which is roughly the least that it could have.", "In PBE+U it is a metal, whose electrons carry and scatter heat, so Slack's estimate is left out."]}, "run_times": {"this_calculation": ["PBE+U relaxation in a fixed cell for the elastic constants, 5 runs (6 atoms, 5,175 k-points, spin-polarised): from 20 s (3 steps) to 83 s (4 steps) on 16 vCPUs, summing to 4.7 min."]}}